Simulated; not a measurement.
{"formula": "La3Ir2Cu3", "space_group": "Cmcm", "property": "plasma frequency and Fermi velocity", "method": {"name": "r²SCAN", "program": "The DFT code and BoltzTraP2 26.3.1", "known_error": "In our tests on 28 metals, its plasma frequencies missed the measured ones by 13% in the median and were mostly too high, most of all in the magnets Fe and FeSn, at 1.7 and 2.6 times the measured."}, "notes": ["BoltzTraP2 interpolated the bands from 740 irreducible k-points. The sums over the Fermi surface are at 300 K, without spin–orbit coupling. The plasma frequency is Drude's, unscreened. All electrons are taken to have one mean free path λ, which isn't calculated. Correlations that make electrons heavier are left out."], "values": {"plasma_frequency_eV": 1.92, "rms_fermi_velocity_1e5_m_per_s": 2.36, "resistivity_times_mean_free_path_1e-16_ohm_m2": 35.4, "lowest_plasma_frequency_eV": 1.76, "highest_plasma_frequency_eV": 2.09, "resistivity_times_mean_free_path_along_best_axis_1e-16_ohm_m2": 29.4, "resistivity_times_mean_free_path_along_worst_axis_1e-16_ohm_m2": 43.5}, "structure": {"cell": {"a": 4.202, "b": 10.749, "c": 15.848}, "sites": [["La", "4c", 0, 0.0932, 0.25], ["La", "8f", 0, 0.3618, 0.0842], ["Ir", "8f", 0, 0.3331, 0.6187], ["Cu", "4c", 0, 0.8009, 0.25], ["Cu", "8f", 0, 0.0754, 0.0558]], "relaxed_in": "r²SCAN", "starting_structure": "a calculated one from the Alexandria database"}, "ground_state": {"method": "r²SCAN", "program": "dft", "energy_above_hull_meV_per_atom": 49, "magnetic_order": "none"}, "notes_on_the_results": {"notes": ["The plasma frequency is 2.09 eV along a, 1.88 along c and 1.76 along b, with a root mean square of 1.92. On their own k-mesh, these sums have 0.56 states per eV and atom at the Fermi level.", "The resistivity times λ is 29.4 × 10⁻¹⁶ Ω m² along a, 36.0 along c and 43.5 along b, with a harmonic mean of 35.4."]}, "run_times": {"this_property": ["r²SCAN single point with band energies, 8 runs (16 atoms, 120 k-points): from 20 s (bands at 114 k-points) to 3.1 min (bands at 320 k-points) on 16 vCPUs, summing to 8.4 min.", "BoltzTraP2, band interpolation and Boltzmann transport, 4 runs (16 atoms, 9 bands): from 3 s (54 irreducible k-points) to 7 s (740 irreducible k-points) on 4 vCPUs (AMD EPYC), summing to 17 s.", "Together these used 2.3 vCPU-hours."]}}